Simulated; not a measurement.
{"material": "amorphous C₆₄H₃₆ at 1.997 g/cm³", "family": "covalent amorphous films", "design": {"base": "C", "second": "H", "second_percent": 36, "third": null, "third_percent": 0, "fourth": null, "fourth_percent": 0, "packing": 76}, "nominal_atomic_percent": {"C": 64.0, "H": 36.0}, "method": "Learned potentials (NEPs) cooled 6 melts of about 133 atoms (starting temperature 4000 K) at 8.8 to 35 K/ps, at the design's density. Of several coolings of each, the amorphous one of lowest energy was annealed by the learned potential PET-MAD. The amorphous ones were 5 from NEP89. r²SCAN+rVV10 then relaxed each glass's atoms at 0 K. Springs hindered gas molecules from forming while it was hot, and where there is Si they also hinder any O from bonding to C or H. The density is an input. So fast a quench leaves far more dangling bonds than a real film has, and the composition may really crystallise or unmix. VASP then calculated the cells in r²SCAN+rVV10 at one k-point, without spin. A cell counts as relaxed if no force is over 0.15 eV/Å. A learned potential proposes how the ions follow a strain or a field, and directions in which it slides are pinned. That can leave one cell's modulus a fifth too high. The moduli are Voigt's averages, an upper bound. Neighbours are counted within 0.4 Å of the sum of their covalent radii but not across four-membered rings, and their means are over the atoms other than hydrogen. The mean bond length averages each kind of bond's median, and leaves out bonds to hydrogen. The formation energy is from the elements' crystals and molecules, whose runs had their own cutoff and k-meshes, with no correction. The electrons' responses are plain r²SCAN's. The spectrum is of independent electrons on a finer mesh, with the empty bands raised by HSE06's shift. The index is at 633 nm, from ε∞ in a finite field, with that spectrum's dispersion. A defect's absorption can pull a cell's index below √ε∞.", "check_against_measurements": {"summary": "Against measurements on deposited films, at their measured densities, this method's mean error, and its root-mean-square error in a change, were: Young's modulus 15% high and 31% (9 cases, and 4 with no value); index 31% high and 76% (10 cases, and 7 with no value); dielectric constant κ 4% low and 23% (13 cases, and 1 with no value). Over amorphous materials of all sorts, they were 1% high and 2% for 50 bond lengths, and 1% high and 13% for 53 coordination numbers. The index did no better than predicting no change. No formation energy or thermal conductivity was compared.", "properties": {"Young's modulus": {"bar": "missed, with an error in a change of 31%, against a bar of 22% and 143% for predicting no change", "least_change_taken_as_resolved": "37%"}, "dielectric constant κ": {"bar": "missed, with an error in a change of 23%, against a bar of 15% and 40% for predicting no change", "least_change_taken_as_resolved": "27%"}, "mean bond length": {"bar": "missed, with an error in a change of 2.7% among films, against a bar of 2% and 22% for predicting no change", "least_change_taken_as_resolved": "4%"}, "mean coordination number": {"bar": "missed, with an error in a change of 13% (15% among films), against a bar of 10% and 69% for predicting no change", "least_change_taken_as_resolved": "17%"}}, "failed": {"refractive index": "an error in a change of 76%, against a bar of 3.5% and 18% for predicting no change"}}, "caution": "Some of these results are doubtful; see the notes after them.", "density_g_per_cm3": {"mean": 1.997, "standard_error": 0.0, "cells": 5}, "youngs_modulus_gpa": {"mean": 168.289, "standard_error": 8.296, "cells": 5}, "mean_coordination": {"mean": 3.368, "standard_error": 0.04, "cells": 5}, "mean_bond_length_angstrom": {"mean": 1.468, "standard_error": 0.008, "cells": 5}, "formation_energy_ev_per_atom": {"mean": 0.211, "standard_error": 0.008, "cells": 5}, "pressure_gpa": {"mean": 8.084, "standard_error": 0.873, "cells": 5}, "reuss_lower_bound_on_youngs_modulus_gpa": 140.673, "neighbours": {"C": {"C": {"number": 2.806, "median_distance_angstrom": 1.468}, "H": {"number": 0.562, "median_distance_angstrom": 1.089}}, "H": {"C": {"number": 1.0, "median_distance_angstrom": 1.089}}}, "notes_on_the_results": {"remarks": ["1 of the 6 melts ended with crystallites or stacked layers, and is left out.", "Cell 1 gave no response to a field. Its gap in r²SCAN is under 0.25 eV, which is too narrow for a finite field.", "Cell 2 gave no response to a field. Its Born charges missed their sum rule by over 0.1 e an atom, as a stalled run's can, and it is left out.", "Cell 3 gave no response to a field. Its gap in r²SCAN is under 0.25 eV, which is too narrow for a finite field.", "HSE06's highest filled and lowest empty levels at Γ, which may be a defect's, lie 0.43, 0.90, 0.39 eV apart in the cells. It puts the six levels on each side of the gap 0.57 eV further apart, on average, than r²SCAN does."]}, "run_times": ["melt and quenches on learned NEPs in LAMMPS, and an anneal on PET-MAD-S 1.6, 6 runs (133 to 134 atoms): 9,859 to 14,069 s each on 4 vCPUs (AMD EPYC).", "r²SCAN+rVV10 relaxation in VASP, 5 runs (133 to 134 atoms): 375 to 841 s each on 16 vCPUs (AMD EPYC, Intel Xeon).", "r²SCAN response to a field in VASP, with no result, 2 runs: 50 to 346 s each on 16 vCPUs (AMD EPYC, Intel Xeon).", "r²SCAN+rVV10 elastic constants in VASP, 5 runs (133 to 134 atoms): 751 to 1,592 s each on 16 vCPUs (AMD EPYC, Intel Xeon).", "HSE06 levels in VASP, 3 runs (133 to 134 atoms): 65 to 921 s each on 16 vCPUs (AMD EPYC, Intel Xeon).", "r²SCAN optical spectrum in VASP, 3 runs (133 to 134 atoms): 309 to 435 s each on 16 vCPUs (AMD EPYC).", "r²SCAN response to a field in VASP (134 atoms): 2,471 s on 16 vCPUs (AMD EPYC).", "a step, with no result: 3,736 s on 16 vCPUs (Intel Xeon)."]}